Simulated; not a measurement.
{"formula": "PrMnSi", "space_group": "P4/nmm", "property": "orbital make-up of the electronic states", "method": {"name": "r²SCAN, with Löwdin's projections of the states", "program": "our DFT code", "known_error": "In our tests on 61 crystals, our DFT code and VASP agreed within 0.05 eV on a centre and 1 point on a share nine times in ten, but another choice of orbitals often changes a share by 10 to 60% of itself, and typically moves a centre by 0.1 eV, or by 0.3 for an early metal's d and 0.7 for a metal's p."}, "notes": ["Our DFT code projects the states on free atoms' orbitals, made orthogonal by Löwdin's method, and our own script averages over energy, so counts and shares are approximate.", "A shell's centre is the mean energy of the middle 80% of its filled states, over all its element's atoms, and its marks are the means around their 10% and 90% points. Its count includes its share of the bonds, so a formally empty shell has one too.", "Energies are from the Fermi level, and states are counted down to −12 eV, or −17 for Pr 5d and Si 3p. A shell may have gaps between its marks, so its centre is a mean and needn't be a level. Weight in a distant band can pull a mark far out, and the centre too.", "Densities of states are of both spins, and are converged to about 5%, except beside narrow peaks and in dips. Those at the Fermi level are averaged over about 0.1 eV, so beside a steep edge they take in its tail.", "The rest of the states lies in shells that aren't named, such as most elements' outer s, or in no orbital, as between the atoms. Most metals' empty p shells aren't projected on, so their neighbours' counts and shares take in part of that weight.", "The d shell of Pr is wide enough to take in part of the neighbours' states, so its weight in the filled states and at the Fermi level can be too high.", "The remaining notes are on the crystal's structure and ground state.", "Pr is calculated as trivalent, with its 4f electrons held in the core, so their moment and levels are left out. Its PAW file is pslibrary's, regenerated with an added f projector that was set by agreement with VASP.", "r²SCAN can give a metal moments that are too large, or that the real one lacks, and can choose the wrong order.", "r²SCAN's large moments on Mn made several metals' volumes over 5% too large in our tests."], "values": {"filled_shells": {"Pr 5d": {"electrons_per_atom": 2.3, "centre_eV": -2.08, "lower_mark_eV": -6.0, "upper_mark_eV": -0.4}, "Mn 3d": {"electrons_per_atom": 5.5, "centre_eV": -3.39, "lower_mark_eV": -4.5, "upper_mark_eV": -1.4}, "Si 3p": {"electrons_per_atom": 3.3, "centre_eV": -2.69, "lower_mark_eV": -4.6, "upper_mark_eV": -1.1}}, "states_at_the_fermi_level_per_eV_per_atom": 0.54, "mean_states_per_eV_per_atom_in_ranges_from_the_fermi_level": {"−1.5 to 0 eV": 0.51, "−0.3 to 0 eV": 0.34, "0 to 0.3 eV": 0.69, "0 to 1.5 eV": 0.9}, "shares_at_the_fermi_level_percent": {"Pr 5d": 47, "Mn 3d": 34, "Si 3p": 6, "the rest": 13}, "states_at_the_fermi_level_per_eV_per_atom_of_its_element": {"Pr 5d": 0.76, "Mn 3d": 0.56, "Si 3p": 0.098}}, "structure": {"origin_choice": 2, "cell": {"a": 4.167, "c": 7.403}, "sites": [["Pr", "2c", 0.25, 0.25, 0.3392], ["Mn", "2a", 0.75, 0.25, 0], ["Si", "2c", 0.25, 0.25, 0.7965]], "relaxed_in": "r²SCAN", "starting_structure": "a calculated one from the Materials Project"}, "ground_state": {"method": "r²SCAN", "program": "our DFT code", "energy_above_hull_meV_per_atom": 0, "magnetic_order_without_4f_moments": "ferrimagnetic"}, "notes_on_the_results": {"notes": ["Within 1.5 eV of the Fermi level the density of states, per eV and atom and averaged over about 0.1 eV, is highest (1.14) at +1.40 eV. Within 1.5 eV of the Fermi level it is lowest (0.27) at −0.25 eV."]}, "run_times": {"this_property": ["Our DFT code, r²SCAN single point with density of states (12 atoms, 243 k-points, 1,280-point k-mesh for the density of states, spin-polarised): 44 s on 16 vCPUs (AMD EPYC)."]}}